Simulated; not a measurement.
{"series": "Ions by the loss of Cp from IrCp(CO)ₙ, in the gas", "what_changes": "the number of CO ligands, n", "about": "These values are gathered from the members' own records, and the series may have further members that aren't given here. A pair of members is compared in the methods that have both. The methods disagree on it if two put it in opposite orders, each by more than any stated margin, and it's otherwise too close to tell if one is within that margin. Signs are counted likewise. A percentage is null where the mean size is within the margin. Agreement between methods doesn't show that they're right.", "quantities": [{"quantity": "the threshold at 0 K of dissociative attachment, with the electron on what is lost, in eV", "methods_and_checks": ["A threshold is the least energy that an electron has to bring for the parts at rest, with no barrier or resonance calculated, and a negative one means that the step gives out energy. Single points in PySCF, in a triple-zeta basis with diffuse functions (quadruple zeta for CCSD(T)), on ωB97X-D3(BJ) structures, with a shared spin–orbit shift and, unless the value is vertical, zero-point energy. A member may never have been made. Each ion has the lowest form that any start reached. Other isomers weren't searched for, and may lie lower. Thresholds of attachment aren't checked against measurements."], "members": [{"member": "e⁻ + IrCp → Ir + Cp⁻", "note": "The spin–orbit shift, which is only rough for a transition metal's ions, is 0.36 eV for this value.", "ωB97M-V": 1.12, "PBE0-D3(BJ)": 1.18, "r²SCAN-D4": 1.35, "B2GP-PLYP-D3(BJ)": 1.25, "CCSD(T)": 1.22}, {"member": "e⁻ + IrCp(CO) → Ir(CO) + Cp⁻", "note": "The singlet of IrCp(CO) lies too close to its triplet to be sure of its spin.", "ωB97M-V": 1.39, "PBE0-D3(BJ)": 1.47, "r²SCAN-D4": 1.53, "B2GP-PLYP-D3(BJ)": 1.41, "CCSD(T)": 1.37}, {"member": "e⁻ + IrCp(CO)2 → Ir(CO)2 + Cp⁻", "ωB97M-V": 2.23, "PBE0-D3(BJ)": 2.4, "r²SCAN-D4": 2.39, "B2GP-PLYP-D3(BJ)": 2.55}], "agreement": {"margin": 0.05, "all methods": {"on_each_member's_sign": {"agree": 3, "disagree": 0}, "on_each_pair's_order": {"agree": 3, "disagree": 0}}, "PBE0-D3(BJ) against ωB97M-V": {"on_each_member's_sign": {"agree": 3, "disagree": 0}, "on_each_pair's_order": {"agree": 3, "disagree": 0}, "mean_difference": 0.103, "mean_absolute_difference_as_percent_of_the_mean_size": 6.5, "mean_absolute_difference_in_changes_between_members_as_percent_of_their_mean_size": 9.9}, "r²SCAN-D4 against ωB97M-V": {"on_each_member's_sign": {"agree": 3, "disagree": 0}, "on_each_pair's_order": {"agree": 3, "disagree": 0}, "mean_difference": 0.177, "mean_absolute_difference_as_percent_of_the_mean_size": 11.2, "mean_absolute_difference_in_changes_between_members_as_percent_of_their_mean_size": 8.1}, "B2GP-PLYP-D3(BJ) against ωB97M-V": {"on_each_member's_sign": {"agree": 3, "disagree": 0}, "on_each_pair's_order": {"agree": 3, "disagree": 0}, "mean_difference": 0.157, "mean_absolute_difference_as_percent_of_the_mean_size": 9.9, "mean_absolute_difference_in_changes_between_members_as_percent_of_their_mean_size": 27.0}, "CCSD(T) against ωB97M-V": {"on_each_member's_sign": {"agree": 2, "disagree": 0}, "on_each_pair's_order": {"agree": 1, "disagree": 0}, "mean_difference": 0.04, "mean_absolute_difference_as_percent_of_the_mean_size": 4.8, "mean_absolute_difference_in_changes_between_members_as_percent_of_their_mean_size": 44.4}}}, {"quantity": "the threshold at 0 K of dissociative ionisation, in eV", "methods_and_checks": ["A threshold is the least energy that an electron has to bring for the parts at rest, with no barrier or resonance calculated, and a negative one means that the step gives out energy. Single points in PySCF, in a triple-zeta basis with diffuse functions (quadruple zeta for CCSD(T)), on ωB97X-D3(BJ) structures, with a shared spin–orbit shift and, unless the value is vertical, zero-point energy. A member may never have been made. Each ion has the lowest form that any start reached. Other isomers weren't searched for, and may lie lower. The check that follows covers only the members that are marked as within it. On 16 measured thresholds of dissociative ionisation (of halomethanes, three hydrides and three carbonyls), ωB97M-V is off by a mean of 0.25 eV (2.1%), which passes the limit of 3% that was set beforehand, as do its trends."], "members": [{"member": "e⁻ + IrCp → Ir⁺ + Cp + 2 e⁻", "note": "The methods disagree on the spin of Ir⁺: the triplet is lower in ωB97M-V, by up to 0.13 eV. The relaxed Ir⁺ is taken as the quintet in every method. CCSD(T) is unsure, since its triples move it by 0.71 eV for this value.", "ωB97M-V": 11.77, "PBE0-D3(BJ)": 11.77, "r²SCAN-D4": 11.88, "B2GP-PLYP-D3(BJ)": 11.89, "CCSD(T)": 11.7}, {"member": "e⁻ + IrCp(CO) → Ir(CO)⁺ + Cp + 2 e⁻", "note": "CCSD(T) is unsure, since its triples move it by 0.62 eV for this value. The singlet of IrCp(CO) lies too close to its triplet to be sure of its spin.", "ωB97M-V": 11.58, "PBE0-D3(BJ)": 11.77, "r²SCAN-D4": 11.95, "B2GP-PLYP-D3(BJ)": 12.0, "CCSD(T)": 11.87}, {"member": "e⁻ + IrCp(CO)2 → Ir(CO)2⁺ + Cp + 2 e⁻", "note": "The triplet of Ir(CO)2⁺ lies too close to its singlet to be sure of its spin.", "ωB97M-V": 12.5, "PBE0-D3(BJ)": 12.58, "r²SCAN-D4": 12.59, "B2GP-PLYP-D3(BJ)": 12.91}], "agreement": {"margin": 0.05, "all methods": {"on_each_member's_sign": {"agree": 3, "disagree": 0}, "on_each_pair's_order": {"agree": 2, "disagree": 1}}, "PBE0-D3(BJ) against ωB97M-V": {"on_each_member's_sign": {"agree": 3, "disagree": 0}, "on_each_pair's_order": {"agree": 2, "disagree": 0, "too_close_to_tell": 1}, "mean_difference": 0.09, "mean_absolute_difference_as_percent_of_the_mean_size": 0.8, "mean_absolute_difference_in_changes_between_members_as_percent_of_their_mean_size": 20.7}, "r²SCAN-D4 against ωB97M-V": {"on_each_member's_sign": {"agree": 3, "disagree": 0}, "on_each_pair's_order": {"agree": 2, "disagree": 1}, "mean_difference": 0.19, "mean_absolute_difference_as_percent_of_the_mean_size": 1.6, "mean_absolute_difference_in_changes_between_members_as_percent_of_their_mean_size": 30.4}, "B2GP-PLYP-D3(BJ) against ωB97M-V": {"on_each_member's_sign": {"agree": 3, "disagree": 0}, "on_each_pair's_order": {"agree": 2, "disagree": 1}, "mean_difference": 0.317, "mean_absolute_difference_as_percent_of_the_mean_size": 2.6, "mean_absolute_difference_in_changes_between_members_as_percent_of_their_mean_size": 32.6}, "CCSD(T) against ωB97M-V": {"on_each_member's_sign": {"agree": 2, "disagree": 0}, "on_each_pair's_order": {"agree": 0, "disagree": 1}, "mean_difference": 0.11, "mean_absolute_difference_as_percent_of_the_mean_size": 1.5, "mean_absolute_difference_in_changes_between_members_as_percent_of_their_mean_size": 189.5}}}, {"quantity": "the threshold at 0 K of dissociative attachment, with the electron on what remains, in eV", "methods_and_checks": ["A threshold is the least energy that an electron has to bring for the parts at rest, with no barrier or resonance calculated, and a negative one means that the step gives out energy. Single points in PySCF, in a triple-zeta basis with diffuse functions (quadruple zeta for CCSD(T)), on ωB97X-D3(BJ) structures, with a shared spin–orbit shift and, unless the value is vertical, zero-point energy. A member may never have been made. Each ion has the lowest form that any start reached. Other isomers weren't searched for, and may lie lower. Thresholds of attachment aren't checked against measurements."], "members": [{"member": "e⁻ + IrCp → Ir⁻ + Cp", "ωB97M-V": 1.51, "PBE0-D3(BJ)": 1.5, "r²SCAN-D4": 1.45, "B2GP-PLYP-D3(BJ)": 1.58, "CCSD(T)": 1.37}, {"member": "e⁻ + IrCp(CO) → Ir(CO)⁻ + Cp", "note": "ωB97M-V is 0.53 eV from CCSD(T) for this value, so the main value is unsure. The singlet of IrCp(CO) lies too close to its triplet to be sure of its spin.", "ωB97M-V": 2.28, "PBE0-D3(BJ)": 2.02, "r²SCAN-D4": 1.94, "B2GP-PLYP-D3(BJ)": 1.76, "CCSD(T)": 1.75}, {"member": "e⁻ + IrCp(CO)2 → Ir(CO)2⁻ + Cp", "note": "ωB97M-V lies 0.30 eV outside the other functionals' range for this value, so the main value is unsure. In smaller compounds of transition metals where it did so, CCSD(T) usually lay towards the others.", "ωB97M-V": 2.39, "PBE0-D3(BJ)": 2.09, "r²SCAN-D4": 1.82, "B2GP-PLYP-D3(BJ)": 2.02}], "agreement": {"margin": 0.05, "all methods": {"on_each_member's_sign": {"agree": 3, "disagree": 0}, "on_each_pair's_order": {"agree": 2, "disagree": 1}}, "PBE0-D3(BJ) against ωB97M-V": {"on_each_member's_sign": {"agree": 3, "disagree": 0}, "on_each_pair's_order": {"agree": 3, "disagree": 0}, "mean_difference": -0.19, "mean_absolute_difference_as_percent_of_the_mean_size": 9.2, "mean_absolute_difference_in_changes_between_members_as_percent_of_their_mean_size": 33.0}, "r²SCAN-D4 against ωB97M-V": {"on_each_member's_sign": {"agree": 3, "disagree": 0}, "on_each_pair's_order": {"agree": 2, "disagree": 1}, "mean_difference": -0.323, "mean_absolute_difference_as_percent_of_the_mean_size": 15.7, "mean_absolute_difference_in_changes_between_members_as_percent_of_their_mean_size": 58.0}, "B2GP-PLYP-D3(BJ) against ωB97M-V": {"on_each_member's_sign": {"agree": 3, "disagree": 0}, "on_each_pair's_order": {"agree": 3, "disagree": 0}, "mean_difference": -0.273, "mean_absolute_difference_as_percent_of_the_mean_size": 15.5, "mean_absolute_difference_in_changes_between_members_as_percent_of_their_mean_size": 67.0}, "CCSD(T) against ωB97M-V": {"on_each_member's_sign": {"agree": 2, "disagree": 0}, "on_each_pair's_order": {"agree": 1, "disagree": 0}, "mean_difference": -0.335, "mean_absolute_difference_as_percent_of_the_mean_size": 17.7, "mean_absolute_difference_in_changes_between_members_as_percent_of_their_mean_size": 50.6}}}]}